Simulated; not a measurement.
{"formula": "TiTaCo", "space_group": "Fddd", "property": "electric field gradients and quadrupole couplings", "method": {"name": "r²SCAN", "program": "dft", "known_error": "In our tests on 74 crystals, none a known magnet or with a U, 83 quadrupole couplings lay typically 10% from the measured ones, but small ones can be far off, and in four salts with nearly degenerate d orbitals Fe's Mössbauer splittings were mostly 1.6 to 3 times too large."}, "notes": ["The gradients are for atoms at rest. Vzz is the tensor's principal value of largest size. A coupling is the size of eQVzz/h, for the isotope's tabulated quadrupole moment Q (Stone, IAEA, INDC(NDS)-0833, 2021).", "Spin–orbit coupling is left out, which can move the gradients at and beside Ta. In our tests it moved some heavy elements' by next to nothing, and Bi's in Bi₂Se₃ by over half.", "The gradients are those of the magnetic state, whose order, uneven filling of the orbitals or slight distortion can give a site a gradient or an asymmetry that the structure's symmetry forbids. Where it makes a site's atoms differ, the largest is given. An NQR line leaves out the hyperfine field of that order, which would split it.", "The remaining notes are on the crystal's structure and ground state.", "r²SCAN puts the magnetic metals Cr, Fe and Co too low in energy beside many of their compounds, so one that has been made can seem unstable, most of all where that element is among its competing phases."], "caution": "Some of these results are doubtful; see the notes after them.", "values": {"sites": {"Ti": {"Vzz_1e21_V_per_m2": -3.09, "asymmetry": 0.88, "isotope": "49Ti", "quadrupole_coupling_size_MHz": 18.4, "highest_NQR_line_MHz": 3.62}, "Ta": {"Vzz_1e21_V_per_m2": 17.7, "asymmetry": 0.87, "isotope": "181Ta", "quadrupole_coupling_size_MHz": 1353, "highest_NQR_line_MHz": 266}, "Co": {"Vzz_1e21_V_per_m2": 3.01, "asymmetry": 0.38, "Vzz_axis": "at 86° to its shortest bond (to Co)", "isotope": "59Co", "quadrupole_coupling_size_MHz": 30.6, "highest_NQR_line_MHz": 6.46}}}, "structure": {"origin_choice": 2, "cell": {"a": 4.832, "b": 8.683, "c": 17.14}, "sites": [["Ti", "16g", 0.125, 0.125, 0.0436], ["Ta", "16f", 0.125, 0.4573, 0.125], ["Co", "16g", 0.125, 0.125, 0.5012]], "relaxed_in": "r²SCAN", "starting_structure": "a calculated one from the Alexandria database"}, "ground_state": {"method": "r²SCAN", "program": "dft", "energy_above_hull_meV_per_atom": 123, "magnetic_order": "ferromagnetic", "kind_of_order_is_decided_in_this_method": false}, "notes_on_the_results": {"notes": ["By Löwdin's projections, Co's d orbitals hold 7.89 electrons, and dxy + dx²−y² − (dxz + dyz)/2 − dz² is −0.06, with z along the axis of Vzz. These counts move charge from anions to cations, so they compare only between sites with like neighbours, and to about 0.03 electron. A positive imbalance makes Vzz more positive, but uneven p orbitals, which aren't counted, often outweigh it.", "At Ti and Ta, a coarser mesh of k-points may change the gradient by up to a quarter, or by 0.04 × 10²¹ V/m² where it is small.", "Where the asymmetry is near 1, Vzz's sign and axis say little.", "The remaining notes are on the crystal's structure and ground state.", "Another structure of this formula, one from Alexandria in space group Fmmm, lies 13 meV per atom below the crystal.", "The magnetic order is undecided, since the lowest states are too close to rank with confidence. DFT often gives a metal weak moments that the real one lacks, so this one's may not be real."]}, "run_times": {"this_property": ["r²SCAN single point with electric field gradients, 2 runs (12 atoms, spin-polarised): 70 s (480 k-points) and 3.0 min (1,296 k-points) on 16 vCPUs (Intel Xeon).", "r²SCAN single point (12 atoms, 480 k-points, spin-polarised): 65 s on 16 vCPUs (Intel Xeon).", "Together these used 84 vCPU-minutes."]}}